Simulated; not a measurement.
{"formula": "ScMgZrPd", "space_group": "P4mm", "property": "Bader charges", "method": {"name": "r²SCAN, with Bader's analysis of the density", "program": "our DFT code", "known_error": "In our tests on over 100 crystals, our DFT code's and VASP's mean charges of an element differed by 0.01 e in the median, and by about 0.3 e at most, in perchlorates, where our DFT code's match a calculation with all the electrons."}, "notes": ["A Bader charge is not an oxidation state: in a salt it's usually smaller, and in an alloy it also counts how the atoms share the space.", "Our own script averages the atoms' charges, and gives any maximum of the density on a bond between two like atoms of a non-metal or metalloid to those atoms.", "Electrons between the atoms, as in an electride, count as an atom's unless the density has a maximum there."], "values": {"mean_charges_e": {"Sc": 1.33, "Mg": 1.3, "Zr": -0.65, "Pd": -1.97}, "mean_basin_volumes_Å3": {"Sc": 12.2, "Mg": 8.0, "Zr": 30.2, "Pd": 29.1}}, "structure": {"cell": {"a": 3.277, "c": 7.4}, "sites": [["Sc", "1a", 0, 0, 0], ["Mg", "1a", 0, 0, 0.4214], ["Zr", "1b", 0.5, 0.5, 0.7146], ["Pd", "1b", 0.5, 0.5, 0.2155]], "relaxed_in": "r²SCAN", "starting_structure": "a calculated one from the Alexandria database"}, "ground_state": {"method": "r²SCAN", "program": "our DFT code", "energy_above_hull_meV_per_atom": 81, "magnetic_order": "none"}, "run_times": {"this_property": ["Our DFT code, r²SCAN single point with Bader charges (4 atoms, 2,700 k-points): 15 s on 4 vCPUs (AMD EPYC)."]}}